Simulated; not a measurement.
{"formula": "WMoS4", "space_group": "P-3m1", "property": "point defect", "of": {"defect": "Mo on W's site"}, "method": {"name": "HSE06 supercell at one k-point, with the atoms held where r²SCAN+rVV10 left them after a search in PBEsol, and corrected for its size", "program": "VASP 6.6.1, with our DFT code for the band gap and the permittivities, and pydefect 0.10.1 for the correction", "known_error": "This sort of defect wasn't checked systematically, but donors' levels deeper than 0.1 eV were 0.3 eV from measured ones on average, and anion vacancies' 0.5 eV."}, "notes": ["Charges from +2 to −2 were calculated, in a supercell of 108 atoms whose images lie 9.5 Å apart. There, at one mean-value k-point, away from Γ, VASP relaxed 13 defect structures with PBEsol, and then, with r²SCAN+rVV10, the best at each charge that the defect held. A relaxation stops, often at its first step in the second functional, once it is predicted to gain under 4 meV more in the first or 8 meV in the second, and that gain is counted. One that runs out of steps may have up to 50 meV left. The size correction (after Kumagai and Oba) uses a static permittivity of 5.6 to 14.0 by axis.", "Where Mo has a partly filled d or f shell, its levels are less sure, since its structures and spins are r²SCAN's, and a hybrid too can misplace such a shell.", "An electron that might trap itself beside it wasn't sought. Only the nearest neighbours are listed, so longer bonds may be left out."], "caution": "The crystal's structure or ground state is in some doubt; see the notes after the results.", "structure": {"cell": {"a": 3.172, "c": 24.925}, "sites": [["W", "2d", "1/3", "2/3", 0.1253], ["Mo", "2d", "1/3", "2/3", 0.6247], ["S", "2d", "1/3", "2/3", 0.3128], ["S", "2d", "1/3", "2/3", 0.4377], ["S", "2d", "1/3", "2/3", 0.8121], ["S", "2d", "1/3", "2/3", 0.9374]], "relaxed_in": "r²SCAN+rVV10", "starting_structure": "a calculated one from the Alexandria database"}, "values": {"host_band_gap_eV": 1.35, "stable_charges": [0], "transition_levels": []}, "ground_state": {"method": "r²SCAN+rVV10", "program": "our DFT code", "energy_above_hull_meV_per_atom": 0, "magnetic_order": "none"}, "notes_on_the_results": {"notes": ["VASP then ran HSE06 on one of the defect's structures and on the perfect cell, with the atoms held. Those are the states that were stable in r²SCAN or might become so, and the hybrid hasn't tested any other charge. The valence-band top is the perfect cell's highest level, moved by r²SCAN's step from its k-point to the true top, and the gap of 1.3 eV is HSE06's by our DFT code. These values leave out spin–orbit coupling, which narrows the ground state's gap by 0.02 eV.", "The defect is neutral at every Fermi level, with no level found in the gap. No positive state was found to be stable in the gap. No negative state was found to be stable in the gap.", "Counting from the valence-band top, the study from r²SCAN+rVV10's energies, in the same gap, has no level in the gap.", "At a charge of 0, it has 6 S at 2.40 Å, where W had 6 S at 2.41 Å.", "The remaining notes are on the crystal's structure and ground state.", "The crystal's relaxation moved far from the starting structure.", "At its size, the gap in r²SCAN+rVV10 is typically 20 to 40% too narrow, by our tests, and can be under half the real one."]}, "run_times": {"this_property": ["Our DFT code, r²SCAN single point, 2 runs (12 atoms): 4 s (49 k-points) and 21 s (225 k-points) on 4 vCPUs.", "Our DFT code, r²SCAN single point with band energies (12 atoms, 144 k-points, bands at 122 k-points): 8 s on 16 vCPUs (AMD EPYC).", "Our DFT code, r²SCAN single point with band energies, 3 runs (12 atoms, 144 k-points): from 6 s (bands at 21 k-points) to 20 s (bands at 17 k-points) on 4 vCPUs, summing to 34 s.", "Our DFT code, HSE06 single point with band energies (12 atoms, 144 k-points, bands at 1 k-point): 1.9 min on 16 vCPUs (AMD EPYC).", "Our DFT code, HSE06 single point (12 atoms, 144 k-points): 61 s on 16 vCPUs (AMD EPYC).", "Our DFT code, r²SCAN DFPT Γ-point phonons, permittivity and Born charges with their ground state (12 atoms, 144 k-points, further k-points of its own for the field's response): 44 s on 16 vCPUs (AMD EPYC).", "pydefect, finite-size charge corrections, 12 runs: 2 to 4 s each on 4 vCPUs, summing to 38 s.", "Its runs, timed or not, include those on the perfect crystal, and the semilocal search for the defect's structures."]}}